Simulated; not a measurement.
{"material": "amorphous Sc₂O₃", "defect": "Br in place of O", "method": "These results are calculated by density functional theory, in the hybrid HSE06 unless a key names another functional. The film is modelled by 6 periodic cells, with no surface, which were chosen from 11 for a low energy and a wide gap. First the learned potential PET-MAD-S 1.6 quenched them from the melt at about 300 K/ps, with springs to keep hot anions from pairing. r²SCAN then aged each by keeping whichever of over 100 local disturbances lowered it, and r²SCAN+rVV10 relaxed it to zero stress. Plain r²SCAN then relaxed its atoms once more. Each site is a random O atom of a cell. The film only relaxes about the defect, and isn't melted or annealed with it, so an impurity that was there during growth may be bonded otherwise. Our plane-wave PAW DFT code relaxed each charge at fixed volume and spin, first in r²SCAN (500 eV) from distorted starts and from the neighbouring charges' structures, and then in HSE06 (450 eV) from the best of those, at Γ. Spin–orbit coupling and zero-point motion are left out. Charged cells have Kumagai and Oba's correction, and vertical levels that of Gake et al., both in our own code, with the film's dielectric constants from perturbation theory in r²SCAN, at Γ in one to three of its cells.", "known_error": "In our tests, mostly on vacancies, H and main-group guests in oxides and nitrides, a site's thermodynamic level in HSE06 moved by 0.05 eV in VASP at the same structures (root mean square), by 0.2 in a cell four times as large, and by 0.2 with 60% more starts, which moved a mean of six sites by 0.1. Most hardly moved, and a few by 1 eV or more. Those starts moved HSE06's vertical levels by 0.4 eV, and formation energies in both HSE06 and r²SCAN by 0.2, apart from two sites in Si₃N₄. Where we compared them, HSE06's gaps of such cells lay from about 1.5 eV under measured ones (SiO₂ and AlN) to about 1 over (Nb₂O₅), so whether a level near an edge is in a real film's gap isn't settled.", "check_against_measurements": "In HSE06, eleven vertical levels in amorphous oxides were 0.9 eV from measured absorption, photoemission and detrapping energies (root mean square), which misses our bar of 0.6, though an absorption also has the attraction that these leave out. The error in a change was 1.2 eV, against 2.1 for predicting none. HSE06's thermodynamic levels in two silicate glasses failed against redox potentials in melts: under 80% of pairs were in order, and changes were worse than predicting none. A melt compensates each charge and these cells don't, and the errors follow the defect's charge, by about 1 eV for each unit.", "definitions": "A level is the Fermi level at which two relaxed charges are equal in energy, whatever barrier lies between them. A vertical level keeps the atoms of its first charge, and has no attraction between electron and hole. Each method's edges are its own highest filled and lowest empty levels of the same cell with nothing added. They can be tail states, and they and the film's own traps can lie on the miscoordinated atoms that a fast quench leaves. U is the level at which a charge gains an electron less that at which it loses one. It is given only at sites where every carrier is on or beside the defect, so its mean needn't be the difference of the mean levels. A carrier counts as spread if under about half of it lies in a sphere of 15 atoms' volume. So small a cell can't hold a shallow, hydrogen-like state. A state with no unpaired electron is spin-restricted. Each method has its own state of each charge, which is the lowest that it found, except that one with a spread carrier has to be 0.7 eV lower to count, and one with a carrier trapped elsewhere 0.5 eV. Charges that weren't tried can be lower, as the film itself can trap further carriers. A bond is any contact within 0.45 Å of the covalent radii's sum that no third atom bridges at over 80°. Formation energies have the Fermi level at the method's own valence edge, and exchange atoms with solid Br₂ and O₂ molecules. They leave out what the glass itself gained, where undoing the defect shows a gain. An atom's spin or share is that in its Voronoi cell.", "charges_tried": ["+1", "0", "−1"], "site": "6 of 6", "caution": "Some of these results are doubtful; see the notes after them.", "place_angstrom": [3.66, 5.22, 3.93], "bonds_of_the_O_that_was_there_in_r2scan": "Sc at 2.06, Sc at 2.10, Sc at 2.10, Sc at 2.11 Å", "the_host_cells_atoms_by_number_of_bonds_in_r2scan": {"O": {"3": 11, "4": 47, "5": 5}, "Sc": {"5": 11, "6": 26, "7": 5}}, "structure_before_relaxing_made_from_the_r2scan_host": {"lattice_angstrom": [[10.749, 0.004, 0.119], [0.006, 10.828, -0.389], [0.119, -0.389, 11.073]], "positions_angstrom": {"O1": [7.87, 3.09, 1.65], "O2": [8.05, 6.37, 4.39], "O3": [10.41, 5.9, 5.78], "O4": [9.61, 8.1, 2.52], "O5": [0.47, 0.42, 10.65], "O6": [5.82, 0.09, 9.94], "O7": [10.68, 8.54, 6.09], "O8": [8.49, 8.98, 4.66], "O9": [9.65, 0.44, 4.93], "O10": [7.33, 9.63, 2.13], "O11": [8.49, 6.71, 7.61], "O12": [3.04, 10.02, 10.82], "O13": [5.06, 10.69, 5.31], "O14": [1.41, 7.15, 3.74], "O15": [2.46, 1.36, 5.03], "O16": [10.0, 0.78, 2.23], "O17": [8.26, 1.19, 7.16], "O18": [8.86, 2.32, 9.85], "O19": [8.72, 3.81, 4.57], "O20": [0.76, 10.02, 3.03], "O21": [8.19, 4.95, 10.36], "O22": [0.47, 8.38, 8.57], "O23": [3.87, 9.91, 2.3], "O24": [2.87, 8.77, 5.28], "O25": [8.31, 9.67, 8.05], "O26": [4.74, 6.94, 1.35], "O27": [5.63, 8.47, 4.0], "O28": [10.45, 9.1, -0.01], "O29": [10.24, 5.45, 3.1], "O30": [7.9, 7.93, 10.43], "O31": [3.59, 4.81, 8.78], "O32": [10.65, 6.36, 0.24], "O33": [5.71, 0.81, 1.76], "O34": [0.77, 2.86, 8.81], "O35": [5.37, 4.53, 0.22], "O36": [4.52, 6.53, 6.08], "O37": [5.31, 8.5, 7.76], "O38": [2.96, -0.4, 8.24], "O39": [6.33, 2.83, 9.13], "O40": [6.06, 6.21, 9.04], "O41": [3.1, 2.01, 10.81], "O42": [4.62, 3.0, 5.43], "O43": [2.4, 5.02, 1.35], "O44": [8.42, 0.02, 10.83], "O45": [0.68, 5.55, 8.78], "O46": [0.11, 0.12, 7.93], "O47": [1.96, 4.44, 5.77], "O48": [3.23, 2.32, 8.07], "O49": [1.15, 3.18, 3.33], "O50": [1.83, 8.14, 1.21], "O51": [6.68, 4.62, 6.57], "O52": [9.13, 4.09, 7.77], "O53": [2.13, 7.05, 7.15], "O54": [10.56, 2.51, 5.88], "O55": [5.52, 8.52, 10.67], "O56": [10.68, 3.56, 0.59], "O57": [6.91, 1.3, 4.12], "O58": [7.58, 6.55, 1.63], "O59": [3.23, 7.63, 9.7], "O60": [6.18, 4.54, 3.26], "O61": [4.07, 2.88, 2.43], "O62": [1.91, 1.2, 2.07], "Sc63": [10.06, 7.41, 4.41], "Sc64": [0.09, 4.18, 4.66], "Sc65": [9.51, 1.89, 0.65], "Sc66": [7.46, 0.83, 9.07], "Sc67": [2.32, 8.95, 3.33], "Sc68": [8.28, 4.92, 2.87], "Sc69": [6.18, 2.53, 2.78], "Sc70": [9.14, 7.6, 0.65], "Sc71": [4.33, 9.62, 9.21], "Sc72": [4.37, 3.19, 9.66], "Sc73": [5.67, 10.42, 3.31], "Sc74": [9.24, 10.09, 2.96], "Sc75": [8.39, 1.95, 5.29], "Sc76": [3.9, 1.34, 6.37], "Sc77": [4.17, 6.64, 8.16], "Sc78": [3.02, 3.25, 4.24], "Sc79": [0.97, 10.42, 0.84], "Sc80": [5.35, 4.88, 5.12], "Sc81": [6.25, 6.8, 0.02], "Sc82": [10.0, 2.2, 7.77], "Sc83": [7.33, 7.86, 3.26], "Sc84": [7.17, 3.7, -0.13], "Sc85": [10.22, 4.27, 10.02], "Sc86": [0.98, 6.3, 1.9], "Sc87": [4.82, 8.74, 5.77], "Sc88": [7.22, 7.95, 8.52], "Sc89": [1.62, 9.13, 6.96], "Sc90": [6.76, 10.26, 0.19], "Sc91": [7.28, 4.61, 8.44], "Sc92": [1.68, 3.15, 1.28], "Sc93": [10.01, 9.87, 9.41], "Sc94": [1.87, 1.11, 9.23], "Sc95": [1.27, 7.26, 10.09], "Sc96": [8.44, 5.31, 6.04], "Sc97": [4.36, 5.07, 1.99], "Sc98": [3.74, 8.54, 0.66], "Sc99": [0.73, 1.2, 3.98], "Sc100": [2.01, 4.13, 7.79], "Sc101": [3.73, 1.02, 1.32], "Sc102": [9.27, 10.05, 6.22], "Sc103": [10.61, 6.81, 7.54], "Sc104": [2.6, 6.42, 5.29], "Br105": [3.66, 5.22, 3.93]}}, "gap_in_hse06_ev": 5.51, "gap_in_r2scan_ev": 4.24, "levels": [{"charges": "+1/0", "above_valence_edge_in_hse06_ev": 4.66, "below_conduction_edge_in_hse06_ev": 0.85, "above_valence_edge_in_r2scan_ev": 3.92, "notes_on_hse06": ["Here the spin changes on the atoms beside the Br, and hardly on the Br itself."]}, {"charges": "0/−1", "above_valence_edge_in_hse06_ev": 4.73, "below_conduction_edge_in_hse06_ev": 0.78, "above_valence_edge_in_r2scan_ev": 3.96, "notes_on_hse06": ["Here the spin changes on the atoms beside the Br, and hardly on the Br itself."]}], "vertical_levels": [{"from_charge": "0", "to_charge": "+1", "above_valence_edge_in_hse06_ev": 3.11, "below_conduction_edge_in_hse06_ev": 2.39}, {"from_charge": "0", "to_charge": "−1", "above_valence_edge_in_hse06_ev": 5.52, "below_conduction_edge_in_hse06_ev": -0.01, "notes_on_hse06": ["Here it lies within the conduction band."]}, {"from_charge": "−1", "to_charge": "0", "above_valence_edge_in_hse06_ev": 3.85, "below_conduction_edge_in_hse06_ev": 1.66}], "u_by_charge_in_hse06_ev": {"0": 0.07}, "states_in_hse06": [{"charge": "+1", "unpaired_electrons": 0, "lowest_of_the_charges_tried_at_fermi_levels": "below 4.66 eV", "correction_included_in_hse06_ev": 0.24, "bonds_of_the_added_Br": "Sc at 2.55, Sc at 2.74, Sc at 2.78 Å", "other_minima": [{"uncorrected_energy_over_this_in_hse06_ev": 0.1, "unpaired_electrons": 0}], "unpaired_electrons_tried_in_either_method": [0], "starts": {"HSE06": 2, "r²SCAN": 12}, "largest_force_ev_per_angstrom": 0.023, "relaxed_positions_of_atoms_that_moved_over_0.15_angstrom": {"O2": [7.9, 6.09, 4.14], "O3": [10.39, 6.24, 5.61], "O4": [9.76, 7.83, 2.54], "O6": [5.47, 0.57, 9.64], "O7": [11.27, 9.27, 5.85], "O8": [8.83, 9.2, 4.64], "O9": [9.66, 0.97, 5.06], "O10": [7.45, 9.6, 2.01], "O11": [8.39, 6.72, 7.43], "O14": [1.66, 7.42, 3.7], "O15": [2.37, 0.84, 4.94], "O17": [8.28, 1.54, 7.16], "O19": [9.19, 3.77, 4.82], "O21": [8.09, 5.09, 10.36], "O22": [0.2, 8.19, 8.39], "O23": [3.88, 9.55, 2.59], "O24": [3.19, 8.59, 5.6], "O25": [8.37, 9.83, 7.87], "O26": [4.46, 6.67, 0.46], "O27": [6.15, 8.62, 4.19], "O29": [10.45, 5.22, 3.04], "O30": [7.92, 8.15, 10.28], "O31": [3.83, 4.59, 8.78], "O32": [10.52, 6.43, 0.25], "O33": [5.55, 0.65, 1.76], "O34": [0.75, 2.91, 9.08], "O35": [5.32, 3.68, 0.35], "O36": [4.7, 6.29, 6.26], "O37": [5.49, 8.7, 7.78], "O39": [6.5, 3.04, 9.02], "O40": [6.16, 6.34, 8.92], "O41": [2.94, 2.1, 10.86], "O42": [4.42, 2.68, 5.65], "O43": [2.13, 5.01, 1.4], "O44": [8.27, 0.11, 10.71], "O45": [0.93, 5.5, 9.0], "O46": [-0.03, 0.46, 8.08], "O47": [2.58, 4.62, 4.86], "O48": [3.11, 2.18, 8.11], "O49": [1.1, 2.98, 3.46], "O50": [1.8, 8.12, 0.84], "O51": [7.01, 4.22, 6.51], "O52": [9.45, 4.49, 8.01], "O53": [1.92, 6.6, 6.91], "O54": [11.49, 3.39, 6.59], "O55": [5.44, 8.65, 10.7], "O56": [10.47, 3.55, 0.72], "O57": [7.11, 1.03, 3.93], "O58": [7.44, 6.83, 1.48], "O59": [3.01, 7.88, 9.06], "O60": [6.65, 3.64, 4.03], "Sc63": [10.51, 8.02, 4.44], "Sc64": [0.47, 4.42, 4.7], "Sc66": [7.43, 1.05, 8.95], "Sc67": [2.39, 9.49, 3.94], "Sc68": [8.6, 4.59, 3.0], "Sc69": [6.16, 2.45, 2.56], "Sc70": [9.11, 7.75, 0.65], "Sc72": [4.54, 2.74, 9.51], "Sc74": [8.78, 10.66, 3.17], "Sc75": [7.84, 2.36, 5.33], "Sc76": [3.62, 0.96, 6.54], "Sc77": [4.24, 6.45, 8.24], "Sc78": [3.01, 2.78, 4.2], "Sc80": [5.36, 4.44, 5.43], "Sc81": [6.31, 7.08, -0.17], "Sc82": [10.09, 2.5, 7.78], "Sc83": [7.67, 7.81, 3.23], "Sc85": [10.25, 4.35, 10.15], "Sc86": [0.85, 6.52, 1.93], "Sc87": [5.14, 8.7, 5.84], "Sc88": [7.34, 8.11, 8.34], "Sc89": [1.85, 8.72, 7.2], "Sc91": [7.45, 4.84, 8.4], "Sc92": [1.42, 3.15, 1.39], "Sc94": [1.68, 1.11, 9.27], "Sc96": [8.51, 5.47, 5.83], "Sc97": [4.04, 4.9, 1.26], "Sc98": [3.71, 8.58, 0.81], "Sc99": [0.59, 1.09, 3.78], "Sc100": [2.04, 3.99, 7.94], "Sc101": [3.66, 1.2, 1.11], "Sc102": [9.56, 10.43, 6.25], "Sc103": [10.61, 6.35, 7.62], "Sc104": [2.86, 6.54, 5.19], "Br105": [4.89, 6.12, 3.33]}}, {"charge": "0", "unpaired_electrons": 1, "carriers": "on or beside the defect", "lowest_of_the_charges_tried_at_fermi_levels": "above 4.66 eV and below 4.73 eV", "bonds_of_the_added_Br": "Sc at 2.60, Sc at 2.77, Sc at 2.82, Sc at 2.96, Sc at 3.12 Å", "atoms_with_most_spin": [{"atom": "Sc78", "spin": 0.26, "from_the_added_atom_angstrom": 4.3, "bonds": "O at 2.00, O at 2.06, O at 2.06, O at 2.07, O at 2.19 Å"}, {"atom": "Sc80", "spin": 0.2, "from_the_added_atom_angstrom": 3.1, "bonds": "O at 1.95, O at 2.00, O at 2.06, O at 2.08, Br at 3.12 Å"}, {"atom": "Sc97", "spin": 0.13, "from_the_added_atom_angstrom": 2.6, "bonds": "O at 2.02, O at 2.02, O at 2.06, O at 2.22, O at 2.28, Br at 2.60 Å"}, {"atom": "Sc104", "spin": 0.11, "from_the_added_atom_angstrom": 2.8, "bonds": "O at 1.95, O at 2.06, O at 2.10, O at 2.10, O at 2.39, Br at 2.82 Å"}], "unpaired_electrons_tried_in_either_method": [1], "starts": {"HSE06": 1, "r²SCAN": 18}, "largest_force_ev_per_angstrom": 0.02, "relaxed_positions_of_atoms_that_moved_over_0.15_angstrom": {"O8": [8.69, 8.97, 4.63], "O13": [5.0, 10.81, 5.41], "O26": [4.63, 6.46, 0.55], "O27": [6.06, 8.84, 4.36], "O35": [5.34, 3.76, 0.44], "O36": [4.48, 6.37, 6.14], "O42": [4.49, 3.02, 5.55], "O43": [2.36, 4.94, 1.52], "O57": [6.85, 1.44, 4.1], "O61": [4.01, 2.8, 2.54], "Sc69": [6.17, 2.57, 2.61], "Sc73": [5.73, 10.55, 3.4], "Sc81": [6.39, 6.89, -0.13], "Sc87": [4.82, 8.89, 5.85], "Sc97": [4.36, 4.86, 1.82], "Sc98": [3.76, 8.32, 0.65], "Br105": [4.36, 7.03, 3.25]}}, {"charge": "−1", "unpaired_electrons": 0, "carriers": "on or beside the defect", "lowest_of_the_charges_tried_at_fermi_levels": "above 4.73 eV", "correction_included_in_hse06_ev": -0.06, "bonds_of_the_added_Br": "Sc at 2.62, Sc at 2.75, Sc at 2.79, Sc at 2.93, Sc at 3.27 Å", "other_minima": [{"uncorrected_energy_over_this_in_hse06_ev": 0.22, "unpaired_electrons": 2, "carriers": "some trapped elsewhere in the film"}], "unpaired_electrons_tried_in_either_method": [0, 2], "starts": {"HSE06": 2, "r²SCAN": 27}, "largest_force_ev_per_angstrom": 0.02, "relaxed_positions_of_atoms_that_moved_over_0.15_angstrom": {"O8": [8.73, 8.98, 4.64], "O11": [8.57, 6.84, 7.5], "O12": [3.12, 9.88, 11.01], "O13": [5.05, 10.84, 5.51], "O21": [8.04, 4.91, 10.37], "O23": [3.9, 10.19, 2.65], "O26": [4.65, 6.33, 0.44], "O27": [6.11, 8.88, 4.42], "O35": [5.34, 3.68, 0.53], "O38": [2.92, -0.43, 8.41], "O40": [6.16, 6.23, 8.91], "O42": [4.51, 3.05, 5.57], "O55": [5.55, 8.45, 10.86], "O57": [6.85, 1.5, 4.11], "O61": [3.99, 2.79, 2.58], "Sc69": [6.15, 2.59, 2.58], "Sc73": [5.75, 10.61, 3.49], "Sc81": [6.42, 6.86, -0.14], "Sc87": [4.85, 8.89, 5.88], "Sc97": [4.32, 4.86, 1.91], "Sc98": [3.74, 8.13, 0.53], "Sc101": [3.73, 0.87, 1.57], "Br105": [4.43, 7.21, 3.07]}}], "notes_on_the_results": {"caution": ["This cell began to crystallise in the search, at one charge or more, by the strength of its Bragg reflections. So its levels and bonds needn't be an amorphous film's, and its searched states are given no formation energy."]}}